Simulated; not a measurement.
{"formula": "Ba2NH", "space_group": "R-3m", "property": "point defect", "of": {"defect": "S on N's site"}, "method": {"name": "HSE06 supercell at one k-point, with the atoms held where r²SCAN left them after a search in PBEsol, and corrected for its size", "program": "VASP 6.6.1, with our DFT code for the band gap and the permittivities, and pydefect 0.10.1 for the correction"}, "notes": ["Charges from +1 to −1 were calculated, in a supercell of 48 atoms whose images lie 10.8 Å apart. There, at one mean-value k-point, away from Γ, VASP relaxed ten defect structures with PBEsol, and then, with r²SCAN, the best at each charge that the defect held. A relaxation stops, often at its first step in the second functional, once it is predicted to gain under 4 meV more in the first or 8 meV in the second, and that gain is counted. One that runs out of steps may have up to 50 meV left. The size correction (after Kumagai and Oba) uses a static permittivity of 15 to 105 by axis.", "Only the nearest neighbours are listed, so longer bonds may be left out.", "A shallow level's depth isn't the hybrid's own, since the model takes its mass and permittivity from the study in r²SCAN.", "The remaining notes are on the crystal's structure and ground state.", "A real form can lie above another if it is made at high pressure or temperature. DFT can also misrank two forms, as r²SCAN puts rutile above anatase, and hcp Co above bcc.", "The gap in r²SCAN is typically 20 to 30% too narrow, by our tests."], "caution": "Some of these results are doubtful; see the notes after them.", "values": {"host_band_gap_eV": 1.98, "stable_charges": [1, 0], "further_charges_may_be_stable": true, "transition_levels": [{"charges": "+1/0", "above_valence_band_eV": 1.98, "below_conduction_band_eV": 0.0, "kind": "shallow donor"}]}, "structure": {"cell": {"a": 4.008, "c": 20.714}, "sites": [["Ba", "6c", 0, 0, 0.2609], ["N", "3a", 0, 0, 0], ["H", "3b", 0, 0, 0.5]], "relaxed_in": "r²SCAN", "starting_structure": "a measured one from the Crystallography Open Database"}, "ground_state": {"method": "r²SCAN", "program": "our DFT code", "energy_above_hull_meV_per_atom": 13, "magnetic_order": "none"}, "notes_on_the_results": {"notes": ["VASP then ran HSE06 on two of the defect's structures and on the perfect cell, with the atoms held. Those are the states that were stable in r²SCAN or might become so, and the hybrid hasn't tested any other charge. The valence-band top is the perfect cell's highest level, moved by r²SCAN's step from its k-point to the true top, and the gap of 2.0 eV is HSE06's by our DFT code.", "As the Fermi level rises through the gap, the defect's charge goes from +1 to 0. (+1/0) is shallow: no deeper state of its electron was found, and a hydrogen-like model with a calculated band mass of 0.86 free-electron masses binds it by under 0.01 eV. No negative state was found to be stable in the gap.", "Counting from the valence-band top, the study from r²SCAN's energies, in the same gap, has (+1/0) shallow, under 0.01 eV from the conduction-band bottom by a hydrogen-like model.", "At a charge of +1, it has 6 Ba at 3.03 Å, where N had 6 Ba at 2.76 Å.", "In HSE06 some of the charge is in a band at a charge of 0, so that state is left out.", "At a charge of −1 the extra electrons spread widely from each of the search's usual starting structures that settled in PBEsol, whose conduction band lies too low. So four distorted starting structures were relaxed again at a k-point where that band lies 0.23 eV higher. None gave a settled structure with those electrons localised in the gap. A DX centre isn't ruled out.", "These further numbers aren't settled. A state at a charge of 0 isn't counted, since some of the charge is in a band. If it is counted, then by HSE06's own states, at +1 and 0, (+1/0) lies 0.12 eV below the conduction-band bottom. The energy of so spread an electron depends on the cell. At its one k-point, the perfect crystal's lowest empty level lies 0.09 eV above the conduction-band bottom, and the electron gains up to 0.11 eV by exchange with itself.", "The remaining notes are on the crystal's structure and ground state.", "The crystal lies 13 meV per atom above another structure of this formula, one from OQMD in space group P-3m1."], "on_the_method": {"known_error": "Twenty donors' levels were 0.13 eV from measured ones on average, but the eight deeper than 0.1 eV were 0.3 off and the worst 1.2."}}, "run_times": {"this_property": ["Our DFT code, r²SCAN single point, 2 runs (4 atoms): 6 s (108 k-points) and 7 s (400 k-points) on 4 vCPUs (AMD EPYC).", "Our DFT code, HSE06 single point with band energies (4 atoms, 196 k-points, bands at 5 k-points): 43 s on 16 vCPUs (AMD EPYC).", "Our DFT code, r²SCAN single point with band energies (4 atoms, 196 k-points, bands at 4 k-points): 6 s on 4 vCPUs (AMD EPYC).", "Our DFT code, r²SCAN DFPT Γ-point phonons, permittivity and Born charges with their ground state (4 atoms, 196 k-points, further k-points of its own for the field's response): 27 s on 4 vCPUs (AMD EPYC).", "Our DFT code, r²SCAN DFPT Γ-point phonons with their ground state (4 atoms, 784 k-points): 12 s on 16 vCPUs (AMD EPYC).", "pydefect, finite-size charge corrections, 10 runs: 2 to 3 s each on 4 vCPUs (AMD EPYC), summing to 23 s.", "Its runs, timed or not, include those on the perfect crystal, and the semilocal search for the defect's structures."]}}